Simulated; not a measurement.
{"formula": "Sr4CaMg2", "space_group": "R-3m", "property": "electric field gradients and quadrupole couplings", "method": {"name": "r²SCAN", "program": "dft", "known_error": "In our tests on 74 crystals, 83 quadrupole couplings of various elements lay typically 10% from the measured ones, and within 25% four times in five, though small ones can be far off."}, "notes": ["The gradients are for atoms at rest. Vzz is the tensor's principal value of largest size. A coupling is the size of eQVzz/h, for the isotope's tabulated quadrupole moment Q (Stone, IAEA, INDC(NDS)-0833, 2021). A site's number counts its element's sites in the structure's order."], "caution": "Some of these results are doubtful; see the notes after them.", "values": {"sites": {"Sr1": {"Vzz_1e21_V_per_m2": -3.05, "asymmetry": 0.0, "isotope": "87Sr", "quadrupole_coupling_size_MHz": 22.5, "highest_NQR_line_MHz": 3.75}, "Sr2": {"Vzz_1e21_V_per_m2": -0.03}, "Ca": {"Vzz_1e21_V_per_m2": 0.73, "asymmetry": 0.0, "isotope": "43Ca", "quadrupole_coupling_size_MHz": 0.725, "highest_NQR_line_MHz": 0.155}, "Mg": {"Vzz_1e21_V_per_m2": 0.57, "asymmetry": 0.0, "Vzz_axis": "along c (towards a neighbouring Sr)", "isotope": "25Mg", "quadrupole_coupling_size_MHz": 2.75, "highest_NQR_line_MHz": 0.826}}}, "structure": {"cell": {"a": 6.202, "c": 27.063}, "sites": [["Sr", "6c", 0, 0, 0.1419], ["Sr", "6c", 0, 0, 0.4084], ["Ca", "3a", 0, 0, 0], ["Mg", "6c", 0, 0, 0.2741]], "relaxed_in": "r²SCAN", "starting_structure": "a calculated one from the Alexandria database"}, "ground_state": {"method": "r²SCAN", "program": "dft", "energy_above_hull_meV_per_atom": 84, "magnetic_order": "none"}, "notes_on_the_results": {"notes": ["At Sr1, Sr2 and Ca, a coarser mesh of k-points may change the gradient by up to a quarter, or by 0.04 × 10²¹ V/m² where it is small.", "At Sr2 the asymmetry comes out as 0.00, and 87Sr's coupling and highest NQR line as 0.24 and 0.04 MHz. Only Vzz is given as a value, and it shows only that the gradient is near zero, since in a metal so small a one may be mostly the k-mesh's noise."]}, "run_times": {"this_property": ["r²SCAN single point with electric field gradients (7 atoms, 1,372 k-points): 8 s on 16 vCPUs (AMD EPYC).", "r²SCAN single point with electric field gradients (7 atoms, 700 k-points): 26 s on 4 vCPUs (Intel Xeon).", "Together these used 3.9 vCPU-minutes."]}}